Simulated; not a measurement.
{"fragment": "OOH", "formula": "HO2", "covered_by": "tmm*, 3 in the cell, or 2.9 a nm²", "abbreviations": {"tmm": "trimethylenemethane, C4H6"}, "face": "Ru(0001)", "about": "Part of a network of reactions for the thermal atomic layer deposition of Ru on itself. The slab was cut from the crystal at rev-vdW-DF2's lattice (a = 2.711, c = 4.276 Å), and is 6.4 Å thick, with its lowest 50% of atoms held. In rev-vdW-DF2's tests of this slab with Cl, CO and an adatom, a finer k-mesh than the energies' moved an energy of adsorption by up to 0.01 eV (0.5%), a wider cell (where the site was the same) by 0.01 eV (0.6%), and more held layers by 0.07 eV (3.3%), where the percentages are of those energies' mean size.", "method": "Plane-wave PAW DFT in our DFT code. rev-vdW-DF2 made the structures and vibrations, from starts that learned potentials proposed, and r²SCAN+rVV10, optB88-vdW and RPBE are single points on those structures. optB88-vdW is close kin to rev-vdW-DF2, so their agreement shows little. RPBE has no dispersion, so it binds large fragments too weakly, to the slab and to each other. A star marks what is adsorbed. Energies are electronic, with no zero-point energy unless they say so. PET-MAD ran with D3 dispersion. The slab is Ru64, with its lowest 32 atoms held, in a cell of 1.02 nm² by 22.5 Å, with a dipole correction. Its k-mesh is 2×2 shifted for structures and 3×3 shifted for energies, which are extrapolated from a Gaussian smearing of 0.2 eV. Each energy had a search for lower electronic states. rev-vdW-DF2's also tested for a magnet, and the other methods have spin only where it found one. In a bond or a structure the slab's atoms are marked (s) and the layer's (l), and z is from the slab's highest atom under the layer alone. Atoms count as bonded within 1.22 times the sum of their covalent radii plus 0.1 Å, and hollows of different stacking aren't told apart. The layer's copies are spectators, and whatever the equation names is added to them. Every structure has that same count, which stay whole on the slab but are arranged anew, and its energy is taken against the layer alone, as its own search arranged it, which needn't be the lowest way. What is added can squeeze the spectators into the rest of a small cell, which can cost more than on a wide face at this coverage. Only a metal atom that is added, bare or in a complex, may bond to spectators, and not if one of its ligands is their like. Any other bond to one counts as another species, and so as another step. Whether such a layer would form, or last at a process's temperature, isn't tested here.", "the_layer_alone_in_rev-vdW-DF2": {"copies_by_their_bonds": {"C to 1 Ru (×3)": 2, "C to 1 Ru (×4)": 1}}, "known_errors": ["Against 9 binding energies of H, O and small molecules on Ru, Rh and Ir, derived from measurements, the mean absolute error was 0.33 eV (29% of the mean size) in rev-vdW-DF2, 0.49 (43%) in r²SCAN+rVV10, 0.33 (29%) in optB88-vdW and 0.29 (25%) in RPBE. In rev-vdW-DF2, all of them were too strong. RPBE's error is mostly that of NH₃ and two alkanes, which it binds too weakly or not at all. In rev-vdW-DF2, 7 differences between them of over 0.2 eV (0.61 on average) were 25% off, and 100% had the right sign. So rev-vdW-DF2 missed our pass mark (0.2 eV and 25%, with differences under 50% off and 85% right in sign). Trends between faces are barely tested. No measured case had a halogen, a precursor or a large ligand, or was on Mo or a compound.", "That check is of clean faces. Among spectators only two values were checked, water's binding among O on Ru and CO's barrier to burning among O on Rh (with 0.44 of a layer, against the measured 0.5), and the mean absolute error was 0.18 eV (20% of the mean size) in rev-vdW-DF2, 0.33 (37%) in r²SCAN+rVV10, 0.18 (21%) in optB88-vdW and 0.27 (30%) in RPBE. These are too few for a pass.", "A lower arrangement may exist. A fragment that is no step's reactant has seldom had such a start.", "Of 161 random states and tops on covered faces, a search twice as long from another seed found one lower by over 0.1 eV for 29 (18%), by 1.12 eV at most, and only a higher one for 25. It found one for 1 of the 2 that had none.", "In 14 random cases with no spin in the narrower cells, VASP's r²SCAN+rVV10 gave the saddles' heights over their two ends within 0.008 eV of this program's on average (1.0% of their mean size), and 0.04 eV at worst."], "search": "The learned potential PET-MAD relaxed 72 starts, and then 48 changes to the lowest. One more had DFT's state on the clean face, held while the spectators settled. Some were set aside, as it broke up (56 starts); a spectator broke up (10 starts); it bonded to a spectator (3 starts). Another learned potential relaxed the lowest again. DFT relaxed 5 of the proposed structures.", "outcome": "No minimum was found in which it and the layer both stay whole, with no bond between them that would count as another species. In rev-vdW-DF2 the lowest of the starts that broke gave OH* + O*.", "run_times": ["a search for a fragment's layers with the learned potential PET-MAD (124 atoms): 1,843 s on 16 vCPUs (AMD EPYC).", "anneals by molecular dynamics, and relaxations with a learned potential, and not DFT (94 atoms): 102 s on one shared H100.", "relaxations with a learned potential, and not DFT, 2 runs (94 to 97 atoms): 1 to 3 s each on one shared H100.", "rev-vdW-DF2 relaxation of a slab in our DFT code, 9 runs (94 to 97 atoms): 94 to 872 s each on 16 vCPUs (AMD EPYC, Intel Xeon).", "rev-vdW-DF2 single point on a slab in our DFT code, with a search for lower electronic states, 3 runs (94 atoms): 39 to 356 s each on 16 vCPUs (AMD EPYC, Intel Xeon).", "a search for a fragment's poses with the learned potential PET-MAD (67 atoms): 261 s on 16 vCPUs (AMD EPYC).", "a search for a fragment's poses among spectators with the learned potential PET-MAD (97 atoms): 686 s on 16 vCPUs (Intel Xeon).", "a search for spectators' places around a held fragment with the learned potential PET-MAD (97 atoms): 287 s on 16 vCPUs (Intel Xeon).", "r²SCAN+rVV10 single point on a slab in our DFT code, with a search for lower electronic states (94 atoms): 462 s on 16 vCPUs (Intel Xeon).", "optB88-vdW single point on a slab in our DFT code, with a search for lower electronic states (94 atoms): 66 s on 16 vCPUs (Intel Xeon).", "RPBE single point on a slab in our DFT code, with a search for lower electronic states (94 atoms): 52 s on 16 vCPUs (Intel Xeon)."]}